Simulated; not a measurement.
{"material": "GaN with Ca on 8.33% of the cation sites and Si on 8.33% of the cation sites, as a (0001) film at +2% biaxial strain", "wanted": "its permittivity, stiffness and piezoelectric constants", "series": ["GaN with 4 X on cation sites and 4 Si on cation sites, in a cell of 48 formula units, as a film at +2% strain: the element X changes", "GaN with 4 Ca on cation sites and 4 X on cation sites, in a cell of 48 formula units, as a film at +2% strain: the element X changes", "GaN with 4 Ca on cation sites and 4 Si on cation sites, in a cell of 48 formula units, as a film: the strain changes", "GaN with n Ca on cation sites and n Si on cation sites, in a cell of 48 formula units, as a film at +2% strain: the number n changes"], "method": "Plane-wave PAW DFT in our DFT code, at 0 K, in a neutral periodic cell of 48 formula units, Ga40Ca4Si4N48, with a smooth cutoff centred at 570 eV (510 in HSE06). Structures were searched with the learned potential PET-MAD, and relaxed on the forces of r²SCAN+rVV10. The cations are in one fixed quasi-random arrangement. The film is a bulk cell with no surfaces, whose plane is held at this strain from the same composition's stress-free wurtzite phase (positive is tensile). Its height is free. Values in r²SCAN, PBEsol and LDA are each relaxed again in that functional, on its own lattice. Gaps are between the last filled and the first empty level on four k-points that include Γ, after a search for lower electronic states, and HSE06's are on the r²SCAN+rVV10 structures. Optical permittivities and Born charges are by perturbation theory, on k-points that our DFT code refines. The ions' harmonic response, the stiffness and the Berry phases are by finite differences on a shifted 2×2×2 k-mesh.", "definitions": "Permittivities are relative and at fixed strain, stiffnesses are at fixed field, and piezoelectric constants are the proper ones. All are those of one domain, with no part from moving walls, hopping defects or a change of phase. Axis 3 is c, from a cation to the anion that it bonds along c, and the tensors are averaged about it. d33f = e33/C33 and e31f = e31 − e33·C13/C33 are a clamped film's, kt² = e33²/(e33² + ε₀·ε33·C33), and the sound speed is the longitudinal one at open circuit. Stiffnesses are the slopes of the stress in the strained state, and C13 is that of σ3. The effective polar frequency is that at which one vibration with all the Born charges' strength would give the ions' part of the permittivity. The shifts are means along axis 3, for a field or a strain along it, and linearity is tested only there. Coordinations are Hoppe's effective ones.", "known_errors": ["Mean errors of r²SCAN+rVV10 against measurements at room temperature, with marks that were set beforehand: undoped wurtzites' stiffness, 5% on 15 values (mark 10%); undoped wurtzites' piezoelectric constants, 17% on 6 values (mark 20%); undoped wurtzites' static permittivity, 8% on 5 values (mark 15%); d33 in wurtzite alloys other than AlScN, 57% on 4 values (mark 30%), which misses; their gain in d33, 37% on 6 changes with doping (mark 50%); wurtzites' optical permittivity, 12% on 11 values (mark 10%) and 37% on 5 changes with doping (mark 50%), which misses.", "For GaN alone, the sizes were off by these amounts: static permittivity +0 to +1% (2 values); stiffness −2 to +5% (5 values); optical permittivity +1% (1 value).", "Most alloys' measured values are films' or resonators', and laboratories differ by up to about half, so that error may not all be the method's. Strained films, GaN's piezoelectric constants and hosts other than AlN, GaN and ZnO weren't checked against measurements.", "Against denser k-meshes, in three alloys, the semilocal permittivities, stiffnesses and e33 moved by 0.2% at most, and the shears' e by under 2%.", "In 8 polar cells VASP, along our DFT code's patterns of shifts, differed on average by 12.6% in the ions' part of ε33, 1.2% in e33 and 0.3% in C33.", "In 12 nitride alloys, the standard deviation between two or three quasi-random arrangements was 0 to 8% in e33, 1 to 12% in d33f and 0 to 5% in ε33."], "phases": {"wurtzite": {"static_permittivity_33": {"r²SCAN+rVV10": 11.22, "r²SCAN": 11.3, "PBEsol": 11.97, "LDA": 11.5}, "static_permittivity_11": {"r²SCAN+rVV10": 10.89, "r²SCAN": 11.04, "PBEsol": 11.54, "LDA": 11.05}, "optical_permittivity_33": {"r²SCAN+rVV10": 5.56, "r²SCAN": 5.55, "PBEsol": 6.09, "LDA": 5.89}, "optical_permittivity_11": {"r²SCAN+rVV10": 5.53, "r²SCAN": 5.52, "PBEsol": 6.04, "LDA": 5.85}, "e33_C_per_m2": {"r²SCAN+rVV10": 1.12, "r²SCAN": 1.06, "PBEsol": 1.11, "LDA": 1.17}, "e31_C_per_m2": {"r²SCAN+rVV10": -0.23, "r²SCAN": -0.19, "PBEsol": -0.22, "LDA": -0.26}, "e15_C_per_m2": {"r²SCAN+rVV10": -0.21, "r²SCAN": -0.17, "PBEsol": -0.2, "LDA": -0.23}, "d33f_pm_per_V": {"r²SCAN+rVV10": 3.66, "r²SCAN": 3.48, "PBEsol": 3.83, "LDA": 3.81}, "e31f_C_per_m2": {"r²SCAN+rVV10": -0.59, "r²SCAN": -0.52, "PBEsol": -0.57, "LDA": -0.64}, "thickness_coupling_kt2_percent": {"r²SCAN+rVV10": 4.0, "r²SCAN": 3.5, "PBEsol": 3.8, "LDA": 4.2}, "C33_GPa": {"r²SCAN+rVV10": 307, "r²SCAN": 304, "PBEsol": 289, "LDA": 309}, "C11_GPa": {"r²SCAN+rVV10": 288, "r²SCAN": 284, "PBEsol": 271, "LDA": 290}, "C12_GPa": {"r²SCAN+rVV10": 102, "r²SCAN": 98, "PBEsol": 96, "LDA": 105}, "C13_GPa": {"r²SCAN+rVV10": 98, "r²SCAN": 94, "PBEsol": 93, "LDA": 100}, "C44_GPa": {"r²SCAN+rVV10": 88, "r²SCAN": 89, "PBEsol": 83, "LDA": 88}, "sound_speed_along_c_km_per_s": {"r²SCAN+rVV10": 7.67, "r²SCAN": 7.64, "PBEsol": 7.45, "LDA": 7.61}, "gap_eV": {"r²SCAN+rVV10": 1.88, "r²SCAN": 1.87, "PBEsol": 1.43, "LDA": 1.65, "HSE06": 2.79}, "lattice_constants_A": {"r²SCAN+rVV10": [3.265, 5.147], "r²SCAN": [3.273, 5.159], "PBEsol": [3.27, 5.155], "LDA": [3.24, 5.108]}, "what_explains_them_in_r²SCAN+rVV10": {"c_over_a": 1.576, "mean_u": 0.3822, "least_and_most_buckling_of_a_column_A": [0.43, 0.74], "volume_per_cation_site_A3": 23.76, "density_g_per_cm3": 5.437, "by_element": {"Ga": {"coordination": 3.9, "bond_A": 1.961, "bader_charge_e": 1.65, "born_charge_11_33_e": [2.68, 2.78], "shift_against_N_pm_per_MV_per_cm": 0.28, "shift_against_N_pm_per_percent_of_strain": 0.9}, "Ca": {"coordination": 4.0, "bond_A": 2.254, "bader_charge_e": 1.45, "born_charge_11_33_e": [2.13, 2.3], "shift_against_N_pm_per_MV_per_cm": 0.29, "shift_against_N_pm_per_percent_of_strain": 2.4}, "Si": {"coordination": 3.9, "bond_A": 1.802, "bader_charge_e": 3.1, "born_charge_11_33_e": [3.19, 3.23], "shift_against_N_pm_per_MV_per_cm": 0.15, "shift_against_N_pm_per_percent_of_strain": 0.63}, "N": {"coordination": 3.6, "bond_A": 1.944, "bader_charge_e": -1.75, "born_charge_11_33_e": [-2.68, -2.78]}}, "mean_stress_in_the_plane_GPa": 7.1, "effective_polar_frequency_11_33_per_cm": [499, 502], "ions'_part_of_the_permittivity_33": {"linear": 5.66, "between fields of ±1 MV/cm": 5.67}, "with_the_ions_clamped": {"e33_C_per_m2": -0.73, "C33_GPa": 409}, "ions'_part_of_e33_C_per_m2": {"linear": 1.86, "between strains of ±0.5%": 1.86}}}}, "changes": {"from": "GaN with Ca on 8.33% of the cation sites and Si on 8.33% of the cation sites, as a (0001) film at 0% biaxial strain", "the wurtzite phase's static permittivity along c": {"r²SCAN+rVV10": 0.21, "r²SCAN": 0.2, "PBEsol": 0.27, "LDA": 0.25, "methods_agree_on_the_sign": "yes"}, "the wurtzite phase's e33, in C/m²": {"r²SCAN+rVV10": 0.32, "r²SCAN": 0.33, "PBEsol": 0.34, "LDA": 0.33, "methods_agree_on_the_sign": "yes"}, "the wurtzite phase's d33 with its plane clamped, in pm/V": {"r²SCAN+rVV10": 1.34, "r²SCAN": 1.32, "PBEsol": 1.44, "LDA": 1.37, "methods_agree_on_the_sign": "yes"}, "the wurtzite phase's thickness coupling kt², in %": {"r²SCAN+rVV10": 2.1, "r²SCAN": 1.9, "PBEsol": 2.0, "LDA": 2.2, "methods_agree_on_the_sign": "yes"}, "the wurtzite phase's C33, in GPa": {"r²SCAN+rVV10": -36, "r²SCAN": -35, "PBEsol": -35, "LDA": -37, "methods_agree_on_the_sign": "yes"}}, "r²SCAN+rVV10_structure_of_the_wurtzite_phase": {"cell_A": [[9.795, 0.0, 0.0], [0.0, 11.31, 0.0], [0.0, 0.0, 10.294]], "fractional_positions": {"Ga": "0.0001 0.9979 0.0005; 0.1658 0.2487 0.9961; 0.0003 0.1688 0.2495; 0.1623 0.4141 0.2513; 0.9990 0.9995 0.5011; 0.1671 0.2538 0.5018; 0.9969 0.1683 0.7499; 0.1656 0.4139 0.7443; 0.0019 0.4984 0.9971; 0.1696 0.7481 0.0044; 0.9971 0.6618 0.2525; 0.1648 0.9152 0.2499; 0.0003 0.5013 0.5019; 0.1521 0.7511 0.5001; 0.9983 0.6675 0.7516; 0.1604 0.9178 0.7560; 0.3320 0.9951 0.9984; 0.4999 0.2567 0.0039; 0.3316 0.1710 0.2468; 0.4977 0.4176 0.2498; 0.4953 0.2505 0.4984; 0.3331 0.1587 0.7534; 0.3295 0.5017 0.0082; 0.4967 0.7411 0.0034; 0.5073 0.9223 0.2518; 0.5129 0.7490 0.4955; 0.4992 0.9128 0.7531; 0.8322 0.2594 0.9969; 0.6659 0.1693 0.2542; 0.6690 0.9983 0.5061; 0.8339 0.2489 0.4984; 0.6668 0.1699 0.7455; 0.8366 0.4200 0.7473; 0.6695 0.5023 0.0017; 0.8353 0.7467 0.9990; 0.8295 0.9202 0.2560; 0.6694 0.5024 0.4970; 0.8351 0.7515 0.5009; 0.6748 0.6696 0.7473; 0.8410 0.9136 0.7493", "Ca": "0.3332 0.0023 0.4960; 0.5024 0.4118 0.7507; 0.3328 0.6710 0.7435; 0.6684 0.0047 0.9816", "Si": "0.3343 0.6582 0.2561; 0.3272 0.4965 0.4952; 0.8357 0.4184 0.2525; 0.6700 0.6620 0.2540", "N": "0.9966 0.0007 0.1910; 0.1636 0.2527 0.1863; 0.0009 0.1691 0.4388; 0.1717 0.4252 0.4383; 0.9994 0.0057 0.6905; 0.1649 0.2469 0.6921; 0.9958 0.1678 0.9424; 0.1684 0.4160 0.9395; 0.9865 0.4923 0.1946; 0.1812 0.7370 0.2015; 0.9940 0.6618 0.4382; 0.1441 0.9053 0.4309; 0.0019 0.4998 0.6899; 0.1419 0.7618 0.6836; 0.0036 0.6628 0.9471; 0.1641 0.9139 0.9501; 0.3345 0.9984 0.1951; 0.5016 0.2531 0.1947; 0.3290 0.1926 0.4285; 0.4890 0.4282 0.4428; 0.3291 0.9933 0.7142; 0.4960 0.2246 0.6795; 0.3349 0.1673 0.9464; 0.4982 0.4254 0.9747; 0.3272 0.5087 0.2029; 0.5029 0.7225 0.2043; 0.3328 0.6514 0.4319; 0.5221 0.9048 0.4330; 0.3143 0.4894 0.6574; 0.5263 0.7575 0.6775; 0.3304 0.6622 0.9620; 0.4807 0.8979 0.9420; 0.6704 0.0054 0.2017; 0.8314 0.2695 0.1944; 0.6668 0.1691 0.4428; 0.8351 0.4159 0.4247; 0.6717 0.9998 0.7006; 0.8345 0.2550 0.6863; 0.6657 0.1994 0.9304; 0.8357 0.4238 0.9390; 0.6851 0.5065 0.2035; 0.8175 0.7424 0.1958; 0.6737 0.6631 0.4238; 0.8340 0.9168 0.4451; 0.6891 0.5111 0.6786; 0.8372 0.7500 0.6885; 0.6677 0.6655 0.9415; 0.8571 0.9016 0.9346"}}, "run_times": ["one phase's search with PET-MAD, and its r²SCAN+rVV10 relaxations in our DFT code, 2 runs (96 atoms): 148 to 157 s each on 8 vCPUs (AMD EPYC).", "one phase's r²SCAN+rVV10 relaxations in our DFT code as a clamped film, with starts and steps from PET-MAD (96 atoms): 125 s on 8 vCPUs (AMD EPYC).", "r²SCAN+rVV10 relaxations and responses to fields and strains, for 1 phase, in our DFT code (96 atoms): 6,413 s on 16 vCPUs (Intel Xeon 6975P-C).", "the phases relaxed again in r²SCAN, in our DFT code, with steps from PET-MAD (96 atoms): 417 s on 8 vCPUs (Intel Xeon).", "r²SCAN relaxations and responses to fields and strains, for 1 phase, in our DFT code (96 atoms): 80 s on one H100.", "the phases relaxed again in PBEsol, in our DFT code, with steps from PET-MAD (96 atoms): 338 s on 8 vCPUs (Intel Xeon).", "PBEsol relaxations and responses to fields and strains, for 1 phase, in our DFT code (96 atoms): 72 s on one H100.", "the phases relaxed again in LDA, in our DFT code, with steps from PET-MAD (96 atoms): 175 s on 8 vCPUs (Intel Xeon).", "LDA relaxations and responses to fields and strains, for 1 phase, in our DFT code (96 atoms): 2,879 s on 16 vCPUs (Intel Xeon).", "HSE06 single points in our DFT code, with a search for lower electronic states (96 atoms): 12 s on one H100."]}